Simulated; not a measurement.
{"formula": "NaAg2AsS4", "space_group": "I-42m", "property": "refractive index and optical absorption", "method": {"name": "r²SCAN by independent particles, moved to HSE06's gap, without excitons, local fields, phonons or spin–orbit coupling", "program": "dft", "known_error": "In our tests on 54 crystals with direct gaps over 1.2 eV, it missed the refractive index measured below the gap by 3% on average, while Abbe numbers were about a quarter too high, and absorption near the edge was often only half the measured."}, "notes": ["The onsets share the error of HSE06's gap. In our tests on 80 compounds of Cu or Ag, HSE06 missed the measured gap by 0.35 eV on average, and was usually too narrow.", "The remaining notes are on the crystal's structure and ground state.", "r²SCAN puts Cu's and Ag's filled d levels too high, so such a compound's gap is typically 0.6 to 1.1 eV too narrow, and can close."], "structure": {"cell": {"a": 6.193, "c": 9.845}, "sites": [["Na", "2a", 0, 0, 0], ["Ag", "4d", 0, 0.5, 0.25], ["As", "2b", 0, 0, 0.5], ["S", "8i", 0.2064, 0.2064, 0.375]], "relaxed_in": "r²SCAN", "starting_structure": "a calculated one from the Alexandria database"}, "values": {"refractive_index_at_long_wavelengths": 2.39, "electronic_permittivity": 5.73, "refractive_index_at_589_nm": 2.66, "refractive_index_at_589_nm_by_polarisation": {"across c": 2.64, "along c": 2.69}, "birefringence_at_long_wavelengths": 0.005, "birefringence_at_589_nm": 0.045, "abbe_number": null, "onset_of_direct_absorption_at_1_per_μm_eV": 2.33, "onset_above_band_gap_eV": 0.24, "onset_of_direct_absorption_at_10_per_μm_eV": 2.67, "direct_absorption_at_589_nm_per_μm": 0, "efficiency_of_an_ideal_solar_cell_0.5_μm_thick_by_direct_absorption_percent": 14.4}, "ground_state": {"method": "r²SCAN", "program": "dft", "energy_above_hull_meV_per_atom": 6, "magnetic_order": "none"}, "notes_on_the_results": {"notes": ["Every transition is moved up by 0.71 eV, which makes the least direct gap 2.25 eV, as in HSE06. The band gap in HSE06 is 2.09 eV, and without phonons nothing is absorbed between the two.", "The transition across r²SCAN's least direct gap, at Γ, is allowed: its Kane energy 2|p|²/m is 1.86 eV, as a mean over polarisations (0.00 across c and 5.6 along c). Another strong transition lies only 0.12 eV higher, and isn't counted.", "Some polarisation reaches 1 per μm at 2.26 eV, and at 2.38 eV all of them do, a spread of 0.12 eV. By axis, it is first reached at 2.38 eV across c and 2.26 eV along c.", "Up to 9 eV, the mean ε₂, smoothed by 0.1 eV, has peaks of 4.7 at 3.0 eV, 6.8 at 4.8 eV, 6.2 at 6.1 eV and 8.1 at 8.2 eV.", "The mean index rises by 0.3514 from 656 to 486 nm, for an Abbe number of 4.7, which doesn't count, since the crystal absorbs at or near those wavelengths.", "Sunlight (AM1.5G) offers 12.7 mA/cm² above the band gap of 2.09 eV, of which a film 500 nm thick on a mirror, with no reflection at its front, absorbs 8.8 by direct transitions. With only the radiative loss of a perfect absorber with that gap, a film's efficiency would be 14.4%."]}, "run_times": {"this_property": ["HSE06 single point with band energies (8 atoms, 75 k-points, bands at 5 k-points): 11 s on 16 vCPUs (AMD EPYC).", "r²SCAN single point with independent-particle optics (8 atoms, 5×5×5 k-mesh, 79 bands, k·p interpolation between the k-points): 26 s on 4 vCPUs (AMD EPYC).", "r²SCAN single point with independent-particle optics (8 atoms, 5×5×5 k-mesh, 1 k-point for the optics, 15 empty bands): 9 s on 4 vCPUs (AMD EPYC).", "Together these used 5.3 vCPU-minutes."]}}